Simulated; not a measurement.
{"formula": "C8H12BClN4Se2Zn", "space_group": "P-1", "property": "spin–orbit splittings at the band edges", "method": {"name": "r²SCAN with spin–orbit coupling", "program": "dft", "known_error": "In our tests on 11 semiconductors with no atom heavier than tellurium, r²SCAN's split-off energies were typically 5% under the measured ones (in Carrier and Wei, arXiv:cond-mat/0403409), while its gaps are usually too narrow, and its spin splittings have had only one test against measurement (Sakano et al., arXiv:1205.3005)."}, "notes": ["The bands, and so the gap, were made self-consistent with spin–orbit coupling, with no atom moved.", "The crystal has an inversion, which with time reversal keeps every level twofold, so no band's spins are split.", "Coordinates of k are in the reciprocal axes of the conventional cell.", "The remaining notes are on the crystal's structure and ground state.", "In a crystal of molecules, the gap in r²SCAN+rVV10 was typically 35 to 45% narrower than by G₀W₀ in our tests."], "values": {"r²SCAN_gap_without_the_coupling_eV": 3.55, "r²SCAN_gap_with_the_coupling_eV": 3.55, "valence_top_at": "zone-boundary point k = (0.5, 0, 0)", "conduction_bottom_at": "Γ", "valence_spin_splitting_meV": 0, "valence_spin_splitting_coefficient_α_eV_Å": 0, "conduction_spin_splitting_meV": 0, "conduction_spin_splitting_coefficient_α_eV_Å": 0}, "structure": {"cell": {"a": 7.394, "b": 8.295, "c": 11.631, "alpha": 71.59, "beta": 78.37, "gamma": 71.43}, "sites": [["Zn", "2i", 0.0967, 0.0759, 0.3295], ["B", "2i", 0.4837, 0.0779, 0.7467], ["C", "2i", 0.2182, 0.717, -0.0078], ["C", "2i", 0.3009, 0.3622, 0.6016], ["C", "2i", 0.3013, 0.4385, 0.4798], ["C", "2i", 0.3241, 0.8177, 0.1416], ["C", "2i", 0.3692, 0.2162, 0.9284], ["C", "2i", 0.4483, 0.7985, 0.4891], ["C", "2i", 0.448, 0.2709, 0.9999], ["C", "2i", 0.4879, 0.6323, 0.7059], ["N", "2i", 0.3606, 0.751, 0.0445], ["N", "2i", 0.4573, 0.2153, 0.6206], ["N", "2i", 0.4585, 0.3367, 0.4244], ["N", "2i", 0.4889, 0.8383, 0.1594], ["H", "2i", 0.1401, 0.6338, 0.0628], ["H", "2i", 0.1186, 0.8413, 0.9497], ["H", "2i", 0.2005, 0.4002, 0.6759], ["H", "2i", 0.2061, 0.5543, 0.4272], ["H", "2i", 0.2247, 0.2098, 0.9326], ["H", "2i", 0.2915, 0.6481, -0.0766], ["H", "2i", 0.3418, 0.0262, 0.7833], ["H", "2i", 0.449, 0.7575, 0.7291], ["H", "2i", 0.3858, 0.3186, 0.0791], ["H", "2i", 0.3774, 0.0461, 0.2627], ["H", "2i", 0.3877, 0.4571, 0.249], ["H", "2i", 0.3661, 0.5758, 0.7341], ["Se", "2i", 0.0813, 0.8628, 0.2305], ["Se", "2i", 0.2335, 0.9791, 0.5226], ["Cl", "2i", 0.0362, 0.3592, 0.2234]], "relaxed_in": "r²SCAN+rVV10", "starting_structure": "a measured one from the Crystallography Open Database"}, "ground_state": {"method": "r²SCAN+rVV10", "program": "dft", "energy_above_hull_meV_per_atom": 253, "magnetic_order": "none"}, "notes_on_the_results": {"notes": ["Without the coupling, neither edge is a threefold level that lies clear of the other bands, so no split-off energy is given.", "The remaining notes are on the crystal's structure and ground state.", "Its volume ends 6% smaller than in the measured structure from which it began. The calculation leaves out thermal and zero-point expansion."]}, "run_times": {"this_property": ["r²SCAN single point, 2 runs (58 atoms): 18 s (18 k-points) and 29 s (60 k-points) on 16 vCPUs (Intel Xeon).", "r²SCAN single point with band energies, 2 runs (58 atoms, 18 k-points): 21 s (bands at 29 k-points) and 48 s (bands at 95 k-points) on 16 vCPUs (Intel Xeon).", "r²SCAN+SOC single point with band energies (58 atoms, 18 k-points, with a search for the band edges over many further k-points): 44 s on 16 vCPUs (Intel Xeon).", "Together these used 43 vCPU-minutes."]}}